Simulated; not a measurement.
{"formula": "Cs3ICl6", "space_group": "Pbam", "property": "relaxed structure and formation energy", "method": {"name": "r²SCAN+rVV10", "program": "dft"}, "notes": ["The values with spin–orbit coupling rest on a further run, with no atom moved. All the others leave it out.", "The hull is built from a list of measured and predicted phases of these elements, in the same method. Most of those were relaxed by a learned potential and then loosely by DFT, which in a few left the potential's cell as it was.", "A label such as Cs1 counts that element's sites, in the structure's order.", "The formation energy is relative to bcc Cs, solid I₂ and Cl₂ molecules.", "The gap of a halide in r²SCAN+rVV10 is typically 25 to 35% too narrow, by our tests.", "With spin–orbit coupling a gap in r²SCAN+rVV10 is usually too narrow, so it needn't be nearer the real one than the gap without."], "structure": {"cell": {"a": 9.919, "b": 16.909, "c": 4.224}, "sites": [["Cs", "2a", 0, 0, 0], ["Cs", "4g", 0.2237, 0.2691, 0], ["I", "2d", 0, 0.5, 0.5], ["Cl", "4h", 0.009, 0.164, 0.5], ["Cl", "4h", 0.0746, 0.6425, 0.5], ["Cl", "4h", 0.2373, 0.4452, 0.5]], "relaxed_in": "r²SCAN+rVV10", "before_relaxation": {"source": "a calculated one from the Alexandria database", "space_group": "P2_1/c", "cell": {"a": 5.485, "b": 8.981, "c": 18.442, "beta": 104.24}, "sites": [["Cs", "2a", 0, 0, 0], ["Cs", "4e", 0.2038, 0.1614, 0.7303], ["I", "2d", 0.5, 0, 0.5], ["Cl", "4e", 0.1292, 0.1279, 0.4126], ["Cl", "4e", 0.2291, 0.5239, 0.6859], ["Cl", "4e", 0.4133, 0.7387, 0.9237]]}}, "values": {"formation_energy_eV_per_atom": -1.562, "energy_above_hull_meV_per_atom": 35, "cohesive_energy_eV_per_atom": 2.73, "band_gap_eV": 2.35, "gap_is_direct": false, "least_direct_gap_eV": 2.39, "density_g_per_cm3": 3.46, "volume_Å3_per_atom": 35.42, "magnetic_order": "none", "formation_energy_with_spin_orbit_eV_per_atom": -1.563, "band_gap_with_spin_orbit_eV": 2.25, "least_direct_gap_with_spin_orbit_eV": 2.25, "dimensions_of_bonding": 3, "is_polar": false, "nearest_neighbours_Å": {"I–Cl": 2.52, "Cl–Cl": 3.27, "Cs–Cl": 3.48}, "neighbours": {"Cs1": "8 Cl (4 at 3.48 and 4 at 3.49 Å) [distorted CsCl₈ cube]", "Cs2": "10 Cl at 3.49 to 3.93 Å", "I": "4 Cl (2 at 2.52 and 2 at 2.53 Å) [ICl₄ square, angles 86 to 94°]", "Cl1": "1 Cl at 3.27 Å and 6 Cs (4 at 3.49 and 2 at 3.71 Å)", "Cl2": "1 I at 2.52 Å and 4 Cs (2 at 3.61 and 2 at 3.93 Å)", "Cl3": "1 I at 2.53 Å and 4 Cs (2 at 3.48 and 2 at 3.65 Å)"}, "lowest_mixture_of_other_formulas": [{"formula": "CsICl4", "space_group": "C2/c", "share_of_atoms": 0.6, "formation_energy_eV_per_atom": -1.102, "structure_is_from": "Alexandria"}, {"formula": "CsCl", "space_group": "Pm-3m", "share_of_atoms": 0.4, "formation_energy_eV_per_atom": -2.341, "structure_is_from": "the Materials Project"}], "energy_above_that_mixture_meV_per_atom": 35}, "notes_on_the_results": {"notes": ["DFT reaches this structure both by itself and after a learned potential has taken the relaxation's first steps. No distortion of lower symmetry was looked for, except any that an order of spins or orbitals brings, so the crystal may be unstable against one.", "The crystal's relaxation began in space group P2_1/c with 20 atoms in the primitive cell, and ended within 0.03 Å of the higher symmetry of space group Pbam.", "No other structure of this formula was found to lie lower.", "No moments survive from a start with parallel spins.", "The band gap is indirect, from Γ to the zone-boundary point k = (0.5, 0.5, 0). The least direct gap lies at Γ. Here k is in the reciprocal axes of the conventional cell."], "on_the_method": {"known_error": "On compounds with a large volume per atom in our tests, it missed measured formation enthalpies by 0.06 eV per atom and volumes by 1.7% on average. Its competing phases and elements may have used any of our builds. Put on one zero, their energies agreed within 0.13 meV per atom in nine of ten, but about one magnetic run in fifty ended in another state."}}, "run_times": {"relaxation_and_ground_state": ["The learned potential PET-MAD, first guess at the structure, which DFT may not use (20 atoms): 15 s on 4 vCPUs (AMD EPYC).", "r²SCAN+rVV10 single point, 2 runs (20 atoms, 12 k-points, spin-polarised): 9 to 14 s each on 16 vCPUs (Intel Xeon).", "r²SCAN+rVV10 single point (20 atoms, 8 k-points): 25 s on 4 vCPUs (Intel Xeon).", "r²SCAN+rVV10 relaxation, 5 runs (20 atoms): from 8 s (16 k-points, 2 steps) to 58 s (12 k-points, 18 steps) on 16 vCPUs, summing to 2.5 min.", "r²SCAN+rVV10 single point with band energies, 3 runs (20 atoms, 16 k-points): from 14 s (bands at 9 k-points) to 24 s (bands at 55 k-points) on 16 vCPUs (Intel Xeon), summing to 61 s.", "r²SCAN+rVV10+SOC single point with band energies, 2 runs (20 atoms, 8 k-points): 27 s (bands at 13 k-points) and 30 s (with a search for the band edges over many further k-points) on 16 vCPUs (Intel Xeon).", "Together these used 80 vCPU-minutes."]}}